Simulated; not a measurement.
{"formula": "Ce4B4At5", "space_group": "C2/m", "property": "electric field gradients and quadrupole couplings", "method": {"name": "r²SCAN+rVV10", "program": "dft", "known_error": "In our tests on 74 crystals, none a known magnet or with a U, 83 quadrupole couplings lay typically 10% from the measured ones, but small ones can be far off, and in four salts with nearly degenerate d orbitals Fe's Mössbauer splittings were mostly 1.6 to 3 times too large."}, "notes": ["The gradients are for atoms at rest. Vzz is the tensor's principal value of largest size. A coupling is the size of eQVzz/h, for the isotope's tabulated quadrupole moment Q (Stone, IAEA, INDC(NDS)-0833, 2021). A site's number counts its element's sites in the structure's order.", "Spin–orbit coupling is left out, which can move the gradients at and beside Ce and At. In our tests it moved some heavy elements' by next to nothing, and Bi's in Bi₂Se₃ by over half.", "We haven't compared a gradient at At1, At2 and At3 with measurement, so the known error doesn't cover it.", "The gradients are those of the magnetic state, whose order, uneven filling of the orbitals or slight distortion can give a site a gradient or an asymmetry that the structure's symmetry forbids. Where it makes a site's atoms differ, the largest is given. An NQR line leaves out the hyperfine field of that order, which would split it.", "The remaining notes are on the crystal's structure and ground state.", "Nearly all the compounds of At from which the hull is built are copies of like elements' compounds, so a missing competing phase is likelier than usual.", "r²SCAN leaves the 4f electron of trivalent Ce at the Fermi level, which can make an insulator a metal. A partly filled 4f shell has several states in r²SCAN, and a calculation can end in one that is up to 0.1 eV per atom above the lowest. Spin–orbit coupling, left out unless a result names it, is strong in At. In our r²SCAN tests it raised four astatides' formation energies by 0.2 eV per At atom, lowered KAtF₄'s by as much, and narrowed the astatides' gaps by up to 0.9 eV.", "Beside the open 4f shell of trivalent Ce, Eu or Yb, the gap in r²SCAN+rVV10 usually opens at the 4f levels, and was 4 to 8 times too narrow in our tests on five oxides.", "r²SCAN+rVV10 can choose the wrong magnetic order, or give one to a crystal that really has none."], "caution": "Some of these results are doubtful; see the notes after them.", "structure": {"cell": {"a": 19.459, "b": 4.337, "c": 10.328, "beta": 107.32}, "sites": [["Ce", "4i", 0.133, 0, 0.0655], ["Ce", "4i", 0.4924, 0, 0.7535], ["B", "4g", 0, 0.315, 0], ["B", "4i", 0.0024, 0, 0.0955], ["At", "2c", 0, 0, 0.5], ["At", "4i", 0.3144, 0, 0.6745], ["At", "4i", 0.3278, 0, 0.156]], "relaxed_in": "r²SCAN+rVV10", "starting_structure": "a guess, made by putting other elements into another crystal's structure, with its cell estimated from like compounds, by learned potentials and a fit to DFT's volumes"}, "values": {"sites": {"Ce1": {"Vzz_1e21_V_per_m2": null}, "Ce2": {"Vzz_1e21_V_per_m2": null}, "B1": {"Vzz_1e21_V_per_m2": 1.63, "asymmetry": 0.66, "Vzz_axis": "at 90° to its shortest bond (to B)", "isotope": "11B", "quadrupole_coupling_size_MHz": 1.6, "highest_NQR_line_MHz": 0.853}, "B2": {"Vzz_1e21_V_per_m2": -0.83, "asymmetry": 0.5, "Vzz_axis": "along b", "isotope": "11B", "quadrupole_coupling_size_MHz": 0.818, "highest_NQR_line_MHz": 0.425}, "At1": {"Vzz_1e21_V_per_m2": -23.4, "asymmetry": 0.44}, "At2": {"Vzz_1e21_V_per_m2": 14.6, "asymmetry": 0.11}, "At3": {"Vzz_1e21_V_per_m2": 15.5, "asymmetry": 0.83}}}, "ground_state": {"method": "r²SCAN+rVV10", "program": "dft", "energy_above_hull_meV_per_atom": 0, "magnetic_order": "antiferromagnetic", "kind_of_order_is_decided_in_this_method": false}, "notes_on_the_results": {"notes": ["In 10²¹ V/m², Vzz comes out as −8.14 (asymmetry 0.52) at Ce1 and +12.2 (asymmetry 0.26) at Ce2. That isn't given as a value, since the f shell may be partly filled, and this calculation can't be relied on for which of its orbitals are filled.", "By Löwdin's projections, B1's p orbital along the axis of Vzz holds 0.76 electrons, and the two across it 0.89 each on average; B2's p orbital along the axis of Vzz holds 0.86 electrons, and the two across it 0.84 each on average. These counts move charge from anions to cations, so they compare only between sites with like neighbours, and to about 0.03 electron. In our tests an imbalance of under 0.2 electron followed the gradient poorly.", "Where the asymmetry is near 1, Vzz's sign and axis say little.", "The remaining notes are on the crystal's structure and ground state.", "The magnetic order is undecided, since the states that were compared may fill their orbitals differently.", "A further run with spin–orbit coupling ended with markedly other moments than the ground state's, which may or may not be the coupling's doing."]}, "run_times": {"this_property": ["r²SCAN+rVV10 single point with electric field gradients, with its SCF unconverged, 2 runs (26 atoms, 120 k-points, spin-polarised): 15 to 28 min each on 16 vCPUs.", "r²SCAN+rVV10 single point with electric field gradients (26 atoms, 120 k-points, spin-polarised): 97 min on 32 vCPUs (Intel Xeon).", "r²SCAN+rVV10 single point, with its SCF unconverged (26 atoms, 120 k-points, spin-polarised): 42 min on 16 vCPUs (Intel Xeon).", "r²SCAN+rVV10 single point (26 atoms, 120 k-points, spin-polarised): 2.0 h on 32 vCPUs (Intel Xeon).", "Together these used 139 vCPU-hours."]}}